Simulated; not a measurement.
{"formula": "Tl4CrBr7", "space_group": "C2/m", "property": "Bader charges", "method": {"name": "r²SCAN+U+rVV10 (U = 1 eV on Cr), with Bader's analysis of the density", "program": "our DFT code", "known_error": "In our tests on over 100 crystals, our DFT code's and VASP's mean charges of an element differed by 0.01 e in the median, and by about 0.3 e at most, in perchlorates, where our DFT code's match a calculation with all the electrons."}, "notes": ["A Bader charge is not an oxidation state: in a salt it's usually smaller, and in an alloy it also counts how the atoms share the space.", "Our own script averages the atoms' charges, and gives any maximum of the density on a bond between two like atoms of a non-metal or metalloid to those atoms.", "Electrons between the atoms, as in an electride, count as an atom's unless the density has a maximum there.", "The values leave out spin–orbit coupling.", "The remaining notes are on the crystal's structure and ground state.", "r²SCAN+U+rVV10 can choose the wrong magnetic order, or give one to a crystal that really has none."], "caution": "The crystal's structure or ground state is in some doubt; see the notes after the results.", "values": {"mean_charges_e": {"Tl": 0.69, "Cr": 1.45, "Br": -0.6}, "mean_basin_volumes_Å3": {"Tl": 30.5, "Cr": 10.5, "Br": 35.1}}, "structure": {"cell": {"a": 20.695, "b": 5.149, "c": 7.361, "beta": 105.37}, "sites": [["Tl", "4i", 0.3188, 0, 0.7668], ["Tl", "4i", 0.4239, 0, 0.3618], ["Cr", "2a", 0, 0, 0], ["Br", "2b", 0, 0.5, 0], ["Br", "4i", 0.0695, 0, 0.3378], ["Br", "4i", 0.1083, 0, 0.9037], ["Br", "4i", 0.2768, 0, 0.3091]], "relaxed_in": "r²SCAN+U+rVV10 (U = 1 eV on Cr)", "starting_structure": "a calculated one from the Alexandria database"}, "ground_state": {"method": "r²SCAN+U+rVV10", "program": "our DFT code", "energy_above_hull_meV_per_atom": 58, "magnetic_order": "ferromagnetic", "kind_of_order_is_decided_in_this_method": false}, "notes_on_the_results": {"notes": ["The remaining notes are on the crystal's structure and ground state.", "The crystal's strongest bonds, judged by their lengths, formed layers before its relaxation, and now form a three-dimensional network.", "The magnetic order is undecided, since the lowest states are too close to rank with confidence.", "The crystal comes out as a metal with its U, which suits insulators: a U favours moments, and an order of charges or orbitals that would open a gap can be missed."]}, "run_times": {"this_property": ["Our DFT code, r²SCAN+U+rVV10 single point with Bader charges (12 atoms, 240 k-points, spin-polarised): 89 s on 16 vCPUs (Intel Xeon)."]}}